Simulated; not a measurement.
{"formula": "NdMn12", "space_group": "I-4m2", "property": "electric field gradients and quadrupole couplings", "method": {"name": "r²SCAN", "program": "our DFT code", "known_error": "In our tests on 74 crystals, none a known magnet or with a U, 83 quadrupole couplings lay typically 10% from the measured ones, but small ones can be far off, and in four salts with nearly degenerate d orbitals Fe's Mössbauer splittings were mostly 1.6 to 3 times too large."}, "notes": ["The gradients are for atoms at rest. Vzz is the tensor's principal value of largest size. A coupling is the size of eQVzz/h, for the isotope's tabulated quadrupole moment Q (Stone, IAEA, INDC(NDS)-0833, 2021). A site's number counts its element's sites in the structure's order.", "The gradients are those of the magnetic state, whose order, uneven filling of the orbitals or slight distortion can give a site a gradient or an asymmetry that the structure's symmetry forbids. Where it makes a site's atoms differ, the largest is given. An NQR line leaves out the hyperfine field of that order, which would split it.", "In our tests on five metals of lanthanides with 4f in the core, each relaxed in both codes, our DFT code's and VASP's gradients at atoms other than the lanthanide and Pt differed by up to a quarter, and small ones and their asymmetries by more.", "Any hyperfine field from the 4f moments of Nd is left out.", "The remaining notes are on the crystal's structure and ground state.", "Nd is calculated as trivalent, with its 4f electrons held in the core, so their moment and levels are left out. Its PAW file is pslibrary's, regenerated with an added f projector that was set by agreement with VASP.", "r²SCAN can give a metal moments that are too large, or that the real one lacks, and can choose the wrong order.", "r²SCAN's large moments on Mn made several metals' volumes over 5% too large in our tests."], "caution": "The crystal's structure or ground state is in some doubt; see the notes after the results.", "structure": {"cell": {"a": 9.167, "c": 5.069}, "sites": [["Nd", "2a", 0, 0, 0], ["Mn", "8h", 0.2455, 0.7455, 0.25], ["Mn", "8i", 0.2306, 0, 0.528], ["Mn", "8i", 0.3533, 0, 0.0384]], "relaxed_in": "r²SCAN", "starting_structure": "a measured one from the Crystallography Open Database"}, "values": {"sites": {"Nd": {"Vzz_1e21_V_per_m2": null}, "Mn1": {"Vzz_1e21_V_per_m2": -2.35, "asymmetry": 0.44, "Vzz_axis": "at 45° to its shortest bond (to Mn)", "isotope": "55Mn", "quadrupole_coupling_size_MHz": 18.8, "highest_NQR_line_MHz": 5.44}, "Mn2": {"Vzz_1e21_V_per_m2": -2.99, "asymmetry": 0.34, "Vzz_axis": "at right angles to c", "isotope": "55Mn", "quadrupole_coupling_size_MHz": 23.9, "highest_NQR_line_MHz": 7.01}, "Mn3": {"Vzz_1e21_V_per_m2": 3.18, "asymmetry": 0.36, "Vzz_axis": "at 44° to its shortest bond (to Mn)", "isotope": "55Mn", "quadrupole_coupling_size_MHz": 25.4, "highest_NQR_line_MHz": 7.43}}}, "ground_state": {"method": "r²SCAN", "program": "our DFT code", "energy_above_hull_meV_per_atom": 9, "magnetic_order_without_4f_moments": "antiferromagnetic", "kind_of_order_is_decided_in_this_method": false}, "notes_on_the_results": {"notes": ["In 10²¹ V/m², Vzz comes out as +5.78 (asymmetry 0.00) at Nd. That isn't given as a value, since the 4f electrons are frozen as a round shell, which leaves out their own gradient.", "By Löwdin's projections, Mn1's d orbitals hold 5.64 electrons, and dxy + dx²−y² − (dxz + dyz)/2 − dz² is −0.04, with z along the axis of Vzz; Mn2's d orbitals hold 5.54 electrons, and dxy + dx²−y² − (dxz + dyz)/2 − dz² is −0.10, with z along the axis of Vzz; Mn3's d orbitals hold 5.58 electrons, and dxy + dx²−y² − (dxz + dyz)/2 − dz² is +0.02, with z along the axis of Vzz. These counts move charge from anions to cations, so they compare only between sites with like neighbours, and to about 0.03 electron. A positive imbalance makes Vzz more positive, but uneven p orbitals, which aren't counted, often outweigh it.", "The remaining notes are on the crystal's structure and ground state.", "Its volume ends 18% larger than in the measured structure from which it began, which is beyond the usual error.", "The crystal's relaxation began in space group I4/mmm with 13 atoms in the primitive cell, and didn't keep that symmetry.", "The magnetic order is undecided, since the runs disagree on how the lowest states rank.", "Against the structure on which the magnetic orders were first compared, the lowest one's relaxation strains the crystal by up to 1.8% and shifts atoms by up to 0.20 Å."]}, "run_times": {"this_property": ["Our DFT code, r²SCAN single point with electric field gradients, 2 runs (26 atoms, spin-polarised): 54 s (128 k-points) and 71 s (250 k-points) on 16 vCPUs (AMD EPYC).", "Our DFT code, r²SCAN single point (26 atoms, 250 k-points, spin-polarised): 2.0 min on 16 vCPUs (AMD EPYC).", "Together these used 65 vCPU-minutes."]}}